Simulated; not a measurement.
{"formula": "K2Y2TeS6", "space_group": "C2/m", "property": "orbital make-up of the electronic states", "method": {"name": "r²SCAN+rVV10, with Löwdin's projections of the states", "program": "our DFT code", "known_error": "In our tests on 61 crystals, our DFT code and VASP agreed within 0.05 eV on a centre and 1 point on a share nine times in ten, but another choice of orbitals often changes a share by 10 to 60% of itself, and typically moves a centre by 0.1 eV, or by 0.3 for an early metal's d and 0.7 for a metal's p."}, "notes": ["Our DFT code projects the states on free atoms' orbitals, made orthogonal by Löwdin's method, and our own script averages over energy, so counts and shares are approximate.", "A shell's centre is the mean energy of the middle 80% of its filled states, over all its element's atoms, and its marks are the means around their 10% and 90% points. Its count includes its share of the bonds, so a formally empty shell has one too.", "Energies are from the valence-band top, and states are counted down to −17 eV. A shell may have gaps between its marks, so its centre is a mean and needn't be a level. Weight in a distant band can pull a mark far out, and the centre too.", "The shares of the highest filled and the lowest empty state are means over any states that are degenerate with them. Those within 0.3 eV can differ, since a flatter band nearby can outweigh that state.", "The rest of the states lies in shells that aren't named, such as most elements' outer s, or in no orbital, as between the atoms. Most metals' empty p shells aren't projected on, so their neighbours' counts and shares take in part of that weight.", "The d shell of Y is wide enough to take in part of the neighbours' states, so its weight in the filled states can be too high.", "These states are calculated without spin–orbit coupling, which would split Te 5p.", "The remaining notes are on the crystal's structure and ground state.", "The gap in r²SCAN+rVV10 is typically 20 to 30% too narrow, by our tests.", "With spin–orbit coupling a gap in r²SCAN+rVV10 is usually too narrow, so it needn't be nearer the real one than the gap without."], "structure": {"cell": {"a": 6.867, "b": 11.824, "c": 7.754, "beta": 107.17}, "sites": [["K", "4g", 0, 0.168, 0], ["Y", "4h", 0, 0.3337, 0.5], ["Te", "2c", 0, 0, 0.5], ["S", "4i", 0.257, 0, 0.3002], ["S", "8j", 0.2293, 0.1629, 0.6995]], "relaxed_in": "r²SCAN+rVV10", "starting_structure": "a calculated one from the Alexandria database"}, "values": {"filled_shells": {"K 3p": {"electrons_per_atom": 6.0, "centre_eV": -13.09, "lower_mark_eV": -13.2, "upper_mark_eV": -12.8}, "Y 4d": {"electrons_per_atom": 1.7, "centre_eV": null, "lower_mark_eV": null, "upper_mark_eV": -1.0}, "Te 5s": {"electrons_per_atom": 2.0, "centre_eV": -10.72, "lower_mark_eV": -14.0, "upper_mark_eV": -1.1}, "Te 5p": {"electrons_per_atom": 2.9, "centre_eV": null, "lower_mark_eV": null, "upper_mark_eV": -3.7}, "S 3p": {"electrons_per_atom": 4.8, "centre_eV": -1.8, "lower_mark_eV": -3.8, "upper_mark_eV": -0.7}}, "shares_within_0.3_eV_of_the_valence_band_top_percent": {"S 3p": 75, "Te 5s": 14, "Y 4d": 9, "the rest": 2}, "shares_within_0.3_eV_of_the_conduction_band_bottom_percent": {"Te 5p": 40, "S 3p": 28, "Y 4d": 19, "the rest": 13}, "shares_of_the_highest_filled_state_percent": {"S 3p": 79, "Te 5s": 13, "Y 4d": 6, "the rest": 2}, "shares_of_the_lowest_empty_state_percent": {"Te 5p": 39, "Y 4d": 26, "S 3p": 23, "the rest": 12}}, "ground_state": {"method": "r²SCAN+rVV10", "program": "our DFT code", "energy_above_hull_meV_per_atom": 29, "magnetic_order": "none"}, "notes_on_the_results": {"notes": ["Part of Y 4d lies far down, among the s bands, which pull its lower mark down to −11.7 eV, and can pull its centre too, which comes out at −3.27 eV, so neither is given as a value.", "Part of Te 5p lies far down, among the s bands, which pull its lower mark down to −11.8 eV, and can pull its centre too, which comes out at −5.06 eV, so neither is given as a value.", "The highest energy at which K 3p holds most of the states is −12.92 eV, and the next band begins 0.75 eV above that."]}, "run_times": {"this_property": ["Our DFT code, r²SCAN+rVV10 single point with density of states (11 atoms, 100 k-points, 800-point k-mesh for the density of states): 46 s on 16 vCPUs (Intel Xeon)."]}}